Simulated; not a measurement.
{"formula": "Co2Ru2Ir5", "space_group": "P-1", "property": "magnetic moments under pressure", "method": {"name": "r²SCAN, from cells of slightly less and more volume with the shape and atoms relaxed, at 0 K", "program": "dft", "known_error": "In our tests of r²SCAN on three strongly magnetic metals, the net moment's fall with pressure was within 12% of the measured one in two of them, but three times too small in YFe₂, and in 29 crystals whose d ln m/d ln V was 1 or more, another meta-GGA found no magnetic order in half, and typically differed by a factor of two in the rest."}, "notes": ["The values leave out spin–orbit coupling.", "The remaining notes are on the crystal's structure and ground state.", "r²SCAN puts the magnetic metals Cr, Fe and Co too low in energy beside many of their compounds, so one that has been made can seem unstable, most of all where that element is among its competing phases.", "r²SCAN can give a metal moments that are too large, or that the real one lacks, and can choose the wrong order."], "structure": {"cell": {"a": 4.608, "b": 4.607, "c": 7.055, "alpha": 71.17, "beta": 71.26, "gamma": 60.05}, "sites": [["Co", "2i", 0.2182, 0.5561, 0.3341], ["Ru", "2i", 0.3349, 0.3345, 0.0018], ["Ir", "1a", 0, 0, 0], ["Ir", "2i", 0.1094, 0.7739, 0.6684], ["Ir", "2i", 0.4433, 0.1121, 0.6672]], "relaxed_in": "r²SCAN", "starting_structure": "a calculated one from the Alexandria database"}, "values": {"log_moment_slope_with_log_volume": 2.03, "hydrostatic_bulk_modulus_GPa": 313}, "ground_state": {"method": "r²SCAN", "program": "dft", "energy_above_hull_meV_per_atom": 79, "magnetic_order": "antiferromagnetic"}, "notes_on_the_results": {"notes": ["With 2% less and more volume (steps of 0.02 in ln V), and the shape and atoms relaxed, in the same magnetic order, the pressure changes by +6.57 and −5.95 GPa, which is a bulk modulus of 313 GPa. Each 1% of volume changes a by 0.34%, b by 0.33% and c by 0.35%, and the angles too.", "The integral of the spin density's size, which is 0.49 μB per atom, changes by −4.22% when squeezed and by +3.89% when stretched, so d ln m/d ln V is 2.03."]}, "run_times": {"this_property": ["r²SCAN relaxation in a fixed cell, 9 runs (18 atoms, 396 k-points, spin-polarised): from 4.2 min to 7.9 min (both of those: 4 steps) on 16 vCPUs (Intel Xeon), summing to 50 min."]}}